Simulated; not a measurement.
{"formula": "Mg2In5", "space_group": "I4/mmm", "property": "Bader charges", "method": {"name": "r²SCAN, with Bader's analysis of the density", "program": "our DFT code", "known_error": "In our tests on over 100 crystals, our DFT code's and VASP's mean charges of an element differed by 0.01 e in the median, and by about 0.3 e at most, in perchlorates, where our DFT code's match a calculation with all the electrons."}, "notes": ["Sites are numbered by element in the order of the structure's list, and are given only where an element's atoms differ by 0.05 e or more.", "A Bader charge is not an oxidation state: in a salt it's usually smaller, and in an alloy it also counts how the atoms share the space.", "Our own script averages the atoms' charges, and gives any maximum of the density on a bond between two like atoms of a non-metal or metalloid to those atoms.", "Electrons between the atoms, as in an electride, count as an atom's unless the density has a maximum there."], "caution": "The crystal's structure or ground state is in some doubt; see the notes after the results.", "values": {"mean_charges_e": {"Mg": 1.48, "In": -0.59}, "charges_of_unlike_sites_e": {"In1": -0.81, "In2": -0.54}, "mean_basin_volumes_Å3": {"Mg": 8.4, "In": 32.1}}, "structure": {"cell": {"a": 9.481, "c": 7.889}, "sites": [["Mg", "8h", 0.2037, 0.2037, 0], ["In", "4e", 0, 0, 0.1906], ["In", "16n", 0, 0.2929, 0.316]], "relaxed_in": "r²SCAN", "starting_structure": "a calculated one from the Alexandria database"}, "ground_state": {"method": "r²SCAN", "program": "our DFT code", "energy_above_hull_meV_per_atom": 11, "magnetic_order": "none"}, "notes_on_the_results": {"notes": ["The remaining notes are on the crystal's structure and ground state.", "The crystal lies 11 meV per atom above another structure of this formula, one built by analogy with a form of Ti₂In₅, in space group P4/mbm."]}, "run_times": {"this_property": ["Our DFT code, r²SCAN single point with Bader charges (14 atoms, 256 k-points): 47 s on 4 vCPUs (Intel Xeon)."]}}